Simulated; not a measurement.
{"material": "amorphous Ge₂₈As₂₇Se₂₅Te₂₀", "family": "selector and phase-change alloys", "design": {"base": "Se", "second": "As", "second_percent": 27, "third": "Te", "third_percent": 20, "fourth": "Ge", "fourth_percent": 28}, "nominal_atomic_percent": {"As": 27.0, "Ge": 28.0, "Se": 25.0, "Te": 20.0}, "method": "One cell of this glass, which learned potentials quenched from the melt and DFT then relaxed. One cell's values scatter about the glass's. The melts were cooled under a load, which was chosen to bring six trial glasses near their measured densities. So fast a quench leaves more disorder than a real glass has, and the composition may really crystallise or unmix. VASP then calculated the cells in r²SCAN+rVV10 at one k-point, without spin. A cell counts as relaxed if no force is over 0.15 eV/Å. A learned potential proposes how the ions follow a strain or a field, and directions in which it slides are pinned. That can leave one cell's modulus a fifth too high. The moduli are Voigt's averages, an upper bound. Neighbours are counted within 0.4 Å of the sum of their covalent radii but not across four-membered rings, and their means are over the atoms. The mean bond length averages each kind of bond's median. The formation energy is from the elements' crystals and molecules, whose runs had their own cutoff and k-meshes, with no correction. The electrons' responses are plain r²SCAN's. The spectrum is of independent electrons on a finer mesh, with the empty bands raised by HSE06's shift. Tauc's line is fitted where α is 100,000 to 400,000 per cm. The index is at 1550 nm, from that spectrum alone. The index leaves out the defects' absorption, below the Tauc gap or under 0.25 eV in r²SCAN. A nearly gapless cell's index can be a fifth from the others'.", "check_against_measurements": {"summary": "Against measurements on chalcogenide films and glasses, this method's mean error, and its root-mean-square error in a change, were: density 3% low and 4% (32 cases, and 1 with no value); Young's modulus 14% low and 20% (32 cases); index 7% high and 11% (18 cases); dielectric constant κ 4% high and 24% (8 cases, and 2 with no value); Tauc gap 22% low and 29% (27 cases). Over amorphous materials of all sorts, they were 1% high and 2% for 50 bond lengths, and 1% high and 13% for 53 coordination numbers. Between like materials the Tauc gap did no better than predicting no change. There were too few cases to judge dielectric constant κ. No formation energy or thermal conductivity was compared.", "properties": {"density": {"bar": "met", "least_change_taken_as_resolved": "10%"}, "Young's modulus": {"bar": "missed, with an error in a change of 20%, against a bar of 13% and 44% for predicting no change", "least_change_taken_as_resolved": "22%"}, "refractive index": {"bar": "missed, with an error in a change of 11%, against a bar of 3.5% and 22% for predicting no change", "least_change_taken_as_resolved": "13%"}, "mean bond length": {"bar": "missed, with an error in a change of 2.7% among films, against a bar of 2% and 22% for predicting no change", "least_change_taken_as_resolved": "4%"}, "mean coordination number": {"bar": "missed, with an error in a change of 13% (15% among films), against a bar of 10% and 69% for predicting no change", "least_change_taken_as_resolved": "17%"}}, "failed": {"Tauc gap, between like materials": "an error in a change of 29%, against a bar of 9% and 24% for predicting no change"}}, "atoms_in_the_cell": {"As": 28, "Ge": 29, "Se": 26, "Te": 21}, "density_g_per_cm3": 4.943, "youngs_modulus_gpa": 23.284, "mean_coordination": 2.808, "mean_bond_length_angstrom": 2.508, "formation_energy_ev_per_atom": -0.013, "static_dielectric_constant": 16.593, "refractive_index": 3.726, "tauc_gap_ev": 0.703, "bulk_modulus_gpa": 20.366, "shear_modulus_gpa": 8.891, "electronic_dielectric_constant": 11.834, "hse06_gap_between_levels_at_gamma_ev": 0.714, "failures": [], "structure_from_the_learned_potential": {"cubic_cell_side_angstrom": 14.433, "positions_angstrom": {"As": [[3.65, 8.587, 14.213], [8.022, 5.417, 12.996], [1.994, 13.319, 5.739], [9.156, 6.222, 7.649], [12.608, 7.452, 6.032], [11.342, 1.829, 2.342], [6.404, 10.963, 9.821], [13.291, 13.868, 4.563], [3.251, 10.79, 13.079], [6.473, 1.755, 9.172], [2.644, 12.428, 1.9], [4.28, 12.645, 0.06], [8.856, 1.819, 2.257], [2.008, 7.524, 4.515], [11.782, 0.112, 0.537], [10.452, 0.231, 12.832], [10.11, 13.22, 1.726], [3.191, 3.789, 11.34], [13.606, 6.309, 2.478], [3.066, 10.313, 3.08], [5.297, 8.089, 12.463], [5.894, 8.882, 5.608], [10.698, 10.783, 1.435], [10.962, 14.303, 3.831], [13.021, 8.607, 13.719], [8.512, 2.392, 4.685], [13.557, 12.363, 10.596], [2.378, 0.328, 3.792]], "Ge": [[6.062, 3.512, 2.073], [9.321, 8.968, 12.081], [2.206, 5.214, 7.815], [7.488, 7.795, 13.473], [5.053, 10.878, 4.417], [10.674, 7.645, 4.472], [1.997, 8.392, 6.802], [1.365, 11.239, 4.661], [5.389, 0.943, 4.604], [11.662, 11.42, 9.266], [1.301, 11.223, 0.249], [4.346, 8.533, 7.517], [5.785, 10.473, 12.221], [2.204, 2.099, 5.432], [13.486, 5.506, 4.791], [3.961, 3.213, 13.638], [1.732, 2.774, 8.431], [9.724, 8.583, 8.182], [1.464, 5.309, 5.416], [8.137, 10.469, 1.15], [8.926, 13.622, 8.635], [5.694, 3.315, 11.022], [12.311, 0.006, 11.193], [9.539, 10.518, 6.618], [1.848, 7.259, 12.938], [10.605, 2.838, 9.846], [2.63, 14.223, 13.449], [11.472, 5.526, 7.122], [1.186, 0.965, 10.162]], "Se": [[0.702, 10.32, 6.782], [0.41, 13.479, 8.913], [0.111, 0.884, 3.089], [2.338, 1.815, 0.246], [11.41, 0.728, 9.101], [7.494, 8.19, 1.404], [7.354, 14.428, 10.459], [6.896, 5.359, 10.859], [7.508, 11.551, 7.05], [4.189, 10.117, 9.29], [7.594, 11.483, 13.461], [9.801, 9.881, 4.329], [0.18, 2.334, 6.668], [11.742, 3.946, 5.306], [3.719, 2.021, 7.3], [7.623, 0.313, 5.42], [3.114, 6.174, 11.155], [13.976, 1.693, 11.718], [2.58, 3.894, 3.913], [0.28, 8.86, 11.933], [11.673, 10.77, 13.637], [0.81, 7.069, 8.398], [9.67, 12.01, 10.391], [3.273, 0.328, 11.192], [11.428, 11.936, 6.946], [6.05, 2.178, 13.11]], "Te": [[7.621, 8.587, 9.831], [10.318, 6.385, 12.152], [4.417, 5.156, 0.872], [11.897, 8.824, 9.56], [6.952, 12.012, 2.964], [4.757, 5.962, 7.989], [14.185, 4.123, 1.155], [0.208, 13.275, 13.598], [4.515, 12.765, 6.157], [8.566, 3.039, 8.224], [8.505, 4.318, 1.607], [4.583, 7.142, 4.116], [5.767, 0.932, 1.868], [10.248, 2.827, 12.446], [14.272, 5.532, 13.28], [11.117, 6.947, 1.982], [8.548, 6.274, 5.131], [12.525, 4.576, 9.299], [0.283, 9.042, 1.279], [13.569, 11.551, 3.36], [6.113, 3.7, 4.703]]}}, "structure_relaxed_by_dft": {"cubic_cell_side_angstrom": 14.426, "positions_angstrom": {"As": [[3.712, 8.672, 14.261], [8.014, 5.315, 13.03], [1.928, 13.282, 5.751], [9.109, 6.216, 7.71], [12.57, 7.496, 6.08], [11.317, 1.776, 2.279], [6.342, 10.995, 9.757], [13.266, 13.882, 4.543], [3.202, 10.79, 13.029], [6.459, 1.777, 9.13], [2.593, 12.359, 1.906], [4.271, 12.62, 0.064], [8.804, 1.87, 2.096], [2.134, 7.493, 4.478], [11.76, 0.034, 0.518], [10.423, 0.156, 12.778], [10.075, 13.157, 1.702], [3.217, 3.849, 11.31], [13.643, 6.401, 2.526], [3.026, 10.223, 3.13], [5.329, 8.133, 12.49], [5.951, 8.874, 5.647], [10.715, 10.725, 1.432], [10.918, 14.282, 3.798], [13.019, 8.53, 13.741], [8.531, 2.269, 4.593], [13.574, 12.363, 10.611], [2.35, 0.278, 3.782]], "Ge": [[6.045, 3.599, 2.056], [9.291, 8.898, 12.162], [2.189, 5.17, 7.811], [7.468, 7.691, 13.531], [5.04, 10.833, 4.427], [10.633, 7.632, 4.495], [2.018, 8.367, 6.773], [1.33, 11.21, 4.66], [5.3, 1.004, 4.584], [11.646, 11.447, 9.283], [1.299, 11.217, 0.177], [4.349, 8.493, 7.52], [5.836, 10.512, 12.247], [2.2, 2.062, 5.414], [13.504, 5.564, 4.839], [3.949, 3.281, 13.6], [1.68, 2.741, 8.424], [9.7, 8.598, 8.232], [1.495, 5.298, 5.421], [8.155, 10.416, 1.161], [8.944, 13.689, 8.601], [5.714, 3.343, 10.997], [12.319, 0.014, 11.174], [9.54, 10.493, 6.627], [1.922, 7.286, 12.99], [10.59, 2.86, 9.857], [2.633, 14.265, 13.414], [11.424, 5.563, 7.135], [1.164, 0.958, 10.146]], "Se": [[0.589, 10.219, 6.706], [0.394, 13.485, 8.881], [0.099, 0.898, 3.069], [2.282, 1.882, 0.177], [11.416, 0.754, 9.075], [7.453, 8.148, 1.47], [7.421, 0.093, 10.474], [6.934, 5.369, 10.83], [7.508, 11.554, 7.036], [4.154, 9.996, 9.367], [7.776, 11.38, 13.372], [9.695, 9.846, 4.32], [0.141, 2.327, 6.625], [11.697, 4.04, 5.262], [3.679, 1.964, 7.322], [7.497, 0.256, 5.37], [3.205, 6.274, 11.173], [13.974, 1.718, 11.703], [2.653, 3.866, 3.943], [0.284, 8.849, 11.958], [11.663, 10.71, 13.613], [0.826, 7.053, 8.388], [9.62, 12.034, 10.351], [3.277, 0.344, 11.141], [11.441, 11.931, 6.947], [6.037, 2.213, 13.111]], "Te": [[7.59, 8.654, 9.87], [10.31, 6.316, 12.21], [4.408, 5.253, 0.817], [11.865, 8.832, 9.626], [6.893, 12.017, 2.888], [4.725, 5.89, 7.951], [14.4, 4.242, 1.265], [0.204, 13.349, 13.644], [4.426, 12.661, 6.206], [8.578, 3.013, 8.152], [8.523, 4.451, 1.676], [4.708, 7.101, 4.131], [5.667, 1.041, 1.818], [10.324, 2.775, 12.476], [14.357, 5.535, 13.306], [11.127, 6.905, 1.988], [8.505, 6.25, 5.189], [12.513, 4.596, 9.294], [0.331, 9.031, 1.27], [13.579, 11.616, 3.274], [6.207, 3.671, 4.715]]}}, "run_times": ["melt and quench on a learned NEP in LAMMPS, and an anneal on PET-MAD-S 1.6, 6 runs (96 to 104 atoms): 1,155 to 1,262 s each on 4 vCPUs (AMD EPYC).", "r²SCAN+rVV10 relaxation in VASP, 6 runs (96 to 104 atoms): 306 to 1,061 s each on 16 vCPUs (AMD EPYC, Intel Xeon).", "r²SCAN response to a field in VASP, 4 runs (96 to 104 atoms): 1,879 to 3,099 s each on 16 vCPUs (AMD EPYC).", "r²SCAN+rVV10 force constants in VASP, 4 runs (96 to 104 atoms): 573 to 653 s each on 16 vCPUs (AMD EPYC).", "r²SCAN+rVV10 elastic constants in VASP, 6 runs (96 to 104 atoms): 694 to 1,499 s each on 16 vCPUs (AMD EPYC, Intel Xeon).", "HSE06 levels in VASP, 4 runs (96 to 104 atoms): 211 to 289 s each on 16 vCPUs (AMD EPYC).", "r²SCAN optical spectrum in VASP, 4 runs (96 to 104 atoms): 379 to 725 s each on 16 vCPUs (AMD EPYC, Intel Xeon)."]}